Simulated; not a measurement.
{"formula": "AgInTeS4", "space_group": "Imma", "property": "lattice thermal conductivity", "of": {"temperature_K": 300}, "method": {"name": "harmonic phonons by finite displacements in r²SCAN", "program": "Our DFT code for the forces and phonopy 4.13 for the interpolation, with our own scripts for the force constants and sums", "known_error": "In our tests of r²SCAN, 11 of 136 crystals with a measured structure had an imaginary mode, and in 7 crystals whose lowest mode was at 20i to 73i cm⁻¹, VASP's lay within 9 cm⁻¹ of it."}, "notes": ["Wavevectors q are in the reciprocal axes of the conventional cell.", "The values leave out spin–orbit coupling.", "The remaining notes are on the crystal's structure and ground state.", "r²SCAN puts Cu's and Ag's filled d levels too high, so such a compound's gap is typically 0.6 to 1.1 eV too narrow, and can close."], "caution": "Some of these results are doubtful; see the notes after them.", "structure": {"cell": {"a": 7.687, "b": 7.766, "c": 11.108}, "sites": [["Ag", "4e", 0, 0.25, 0.6361], ["In", "4c", 0.25, 0.25, 0.25], ["Te", "4a", 0, 0, 0], ["S", "8h", 0, 0.0213, 0.2416], ["S", "8i", 0.2429, 0.25, 0.0088]], "relaxed_in": "r²SCAN", "starting_structure": "a calculated one from the Alexandria database"}, "values": {"conductivity_W_per_m_K": null}, "ground_state": {"method": "r²SCAN", "program": "our DFT code", "energy_above_hull_meV_per_atom": 35, "magnetic_order": "none"}, "notes_on_the_results": {"notes": ["No conductivity was calculated, since the Boltzmann equation needs every phonon to be real.", "There are imaginary modes at 3 of the 5 wavevectors that were calculated. The lowest calculated mode is 114i cm⁻¹ at q = (1/2, 0, 1/2). It has 68% of its kinetic energy on S and 32% on Te. S moves furthest. So the crystal would distort at 0 K, unless zero-point motion prevents it. Heat can make such a structure stable, which harmonic phonons can't show."]}, "run_times": {"this_property": ["Our DFT code, r²SCAN single point (14 atoms, 6×6×6 k-mesh): 32 s on 4 vCPUs (AMD EPYC).", "Our DFT code, r²SCAN single point, 64 runs: from 27 s (14 atoms, 6×6×6 k-mesh) to 64 s (28 atoms, 108 k-points) on 16 vCPUs (AMD EPYC), summing to 52 min.", "Our DFT code, r²SCAN DFPT permittivity and Born charges with their ground state (14 atoms, 72 k-points, further k-points of its own for the field's response): 55 s on 16 vCPUs (AMD EPYC).", "phonopy, phonon spectrum and thermal properties from given force constants (14 atoms): 6 s on 4 vCPUs (AMD EPYC).", "phonopy, phonon density of states from given force constants (14 atoms): 4 s on 4 vCPUs (AMD EPYC).", "Together these used 14 vCPU-hours."]}}